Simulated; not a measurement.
{"material": "PdCu on Cd₂SeTe(001)", "family": "metallic compounds on III–V and II–VI semiconductors", "design": {"semiconductor": "Cd2SeTe", "face": "(001)", "contact": "PdCu"}, "name": "PdCu on Cd₂SeTe(001)", "semiconductor": "Cd2SeTe", "semiconductor_face": "(001)", "contact": "PdCu", "contact_structure": "relaxed from COD 9008813", "contact_space_group": "Pm-3m", "spin": "none, so any magnetic order is left out", "terminating_element": null, "segregated_element": null, "method": "Periodic cells of alternating semiconductor and contact, each with two interfaces and its own orientation of the contact, which takes the strain. The learned potential PET-MAD chose each cell's endings and arrangement. Our DFT code then relaxed all but the semiconductor's middle in r²SCAN (PAW, 480 eV). A barrier joins r²SCAN's Fermi level to the bulk's HSE06 band edges through the electrostatic potential in that middle, with spin–orbit coupling in the valence edge. It and the interface energy are means of the cell's two interfaces. The interface energy is against the bulk semiconductor and the strained contact, whose strain energy is the learned potential's, at the chemical potentials given, which are in the middle of any range that is left free, and against the pure element for any added atoms. That with no reservoir has each cell at the potentials that favour it least, of those that the two crystals allow with the difference between the two mixed elements held as given. A relaxation has settled once its forces are under 0.12 eV/Å and the next step promises under 0.03 eV, or once they are under 0.35 eV/Å and two steps have gained under 0.03 eV.", "check_against_measurements": {"summary": "This method failed its comparison with measurements on such contacts. Against 47 published barriers of cleanly laid contacts on III–V crystals, nearly all pure metals and two on an antimony-covered face, it was 0.30 eV off (root mean square), and 0.19 eV too low on average. The difference between two contacts on one crystal was 0.22 eV off, which is worse than the 0.17 eV of predicting none, though the difference between two semiconductors under one metal did beat that. These compounds, the ordered alloys and interface energies are unchecked. So these values are this method's, and aren't known to be a real contact's.", "properties": {}}, "notes": ["every interface is clean and at 0 K; the search lets the outer 3 to 4 Å of each crystal mix, which for a reactive metal can take up most or all of the contact, as that may be only 11 Å thick", "the search is short and can miss the lowest arrangement, and the barriers have no image lowering or band bending", "the k-mesh is shifted to leave out the zone's centre, so states at a band's very edge aren't sampled; a negative barrier means that the Fermi level lies in the band, and its size is rough", "VASP supplied the band edges' small steps from the k-mesh to the true extrema, and the spin–orbit shift", "the two mixed elements' chemical potentials differ as the energies of formation of CdSe and CdTe do, or as nearly as the contact allows", "Cd₂SeTe is an ordered crystal, which stands for the alloy with equal parts", "a parent compound's calculated gap is 0.2 to 0.4 eV too narrow, so this crystal's is probably narrower than the real alloy's", "the comparison with measurements above has no II–VI crystal; in a separate one, electron barriers on ZnS, ZnTe and CdTe were nearly 0.4 eV too low"], "caution": "Some of these results are doubtful; see the notes after them.", "electron_barrier_eV": 0.11, "hole_barrier_eV": 0.98, "hse06_band_gap_eV": 1.1, "interface_energy_J_per_m2": 0.45, "interface_energy_with_no_reservoir_J_per_m2": 0.67, "values_are": "means over the cells", "cells_without_a_result": 0, "barrier_standard_error_eV": 0.08, "barrier_standard_error_is": "from the 0.14 eV by which such a contact's cells usually scatter", "chemical_potentials_against_the_elements_eV": {"Cd": -0.55, "Se": -0.95, "Te": -0.55, "Pd": -0.13, "Cu": -0.13}, "cells": [{"contact_face": "(100)", "contact_strains_percent": [-4.5, -4.5], "area_angstrom2": 40.5, "formula": "Cd16Cu23Pd26Se8Te8", "electron_barrier_eV": 0.21, "hole_barrier_eV": 0.88, "interface_energy_J_per_m2": 0.49, "rough_electron_barriers_at_the_semiconductors_upper_and_lower_faces_from_the_field_in_its_middle_eV": [0.29, 0.14], "depth_of_the_deepest_atom_whose_bonding_differs_from_the_bulks_angstrom": 4.8, "k_mesh": [4, 4, 1], "largest_force_eV_per_angstrom": 0.036, "relaxation_settled": true, "thickest_mixed_layer_angstrom": 0.2, "contact_atoms": 49, "contact_atoms_over_3.6_angstrom_from_the_semiconductors": 33, "structure_from_the_learned_potential": {"lattice_angstrom": [[4.5, 4.501, 0.0], [-4.5, 4.501, 0.0], [2.103, 1.425, 40.054]], "species": ["Pd", "Pd", "Pd", "Pd", "Pd", "Cu", "Cu", "Cu", "Cu", "Cu", "Pd", "Pd", "Pd", "Pd", "Pd", "Te", "Cu", "Cu", "Cd", "Cd", "Se", "Se", "Cd", "Cd", "Te", "Te", "Cd", "Cd", "Se", "Se", "Cd", "Cd", "Te", "Te", "Cd", "Cd", "Se", "Se", "Cd", "Cd", "Te", "Te", "Cd", "Cd", "Se", "Se", "Cd", "Cd", "Pd", "Te", "Cu", "Pd", "Pd", "Pd", "Pd", "Pd", "Cu", "Cu", "Cu", "Cu", "Cu", "Pd", "Pd", "Pd", "Pd", "Pd", "Cu", "Cu", "Cu", "Cu", "Cu", "Pd", "Pd", "Pd", "Pd", "Pd", "Cu", "Cu", "Cu", "Cu", "Cu"], "cartesian_positions_angstrom": [[2.211, 5.755, -15.055], [-1.383, 3.978, -15.047], [-0.477, 6.676, -15.035], [1.31, 3.064, -15.028], [-4.077, 4.864, -15.002], [-0.529, 2.186, -13.433], [3.075, 3.958, -13.395], [1.34, 7.536, -13.4], [-2.231, 5.769, -13.386], [0.424, 4.892, -13.385], [-4.092, 4.856, -11.85], [1.307, 3.076, -11.743], [-1.363, 3.964, -11.71], [-0.482, 6.676, -11.692], [2.185, 5.772, -11.664], [-0.362, 2.0, -9.983], [3.054, 3.854, -9.958], [-2.24, 5.849, -9.988], [1.166, 7.763, -9.784], [0.316, 4.966, -9.618], [2.239, 4.462, -7.789], [-1.984, 4.564, -7.836], [-2.25, 6.751, -6.324], [2.25, 6.751, -6.324], [0.0, 6.751, -4.631], [0.0, 2.25, -4.631], [0.0, 0.0, -2.94], [0.0, 4.501, -2.94], [2.25, 4.501, -1.47], [-2.25, 4.501, -1.47], [-2.25, 6.751, 0.0], [2.25, 6.751, 0.0], [0.0, 6.751, 1.693], [0.0, 2.25, 1.693], [0.0, 0.0, 3.384], [0.0, 4.501, 3.384], [2.25, 4.501, 4.854], [-2.25, 4.501, 4.854], [-2.25, 6.751, 6.324], [2.25, 6.751, 6.324], [-0.007, 6.756, 8.0], [0.007, 2.219, 8.043], [-0.053, 4.518, 9.676], [0.005, 8.953, 9.745], [2.197, 4.659, 11.086], [-2.205, 4.207, 11.258], [-1.887, 1.91, 13.08], [0.904, 0.991, 13.228], [1.542, 3.598, 13.215], [-0.432, 7.092, 13.406], [-0.98, 4.446, 13.424], [3.44, 4.532, 15.15], [-2.879, 3.572, 15.16], [-0.18, 2.695, 15.184], [0.719, 5.419, 15.188], [-1.997, 6.287, 15.328], [2.525, 6.289, 16.848], [1.602, 3.643, 16.852], [-1.073, 4.445, 16.853], [0.686, 0.865, 16.866], [-0.155, 7.23, 16.89], [-1.987, 6.289, 18.462], [-0.176, 2.685, 18.498], [0.714, 5.4, 18.501], [3.404, 4.496, 18.509], [-2.871, 3.594, 18.513], [1.615, 3.586, 20.126], [0.722, 0.895, 20.128], [-0.191, 7.193, 20.122], [-1.08, 4.498, 20.127], [2.519, 6.296, 20.135], [-0.18, 2.693, 21.762], [3.418, 4.492, 21.758], [-1.981, 6.294, 21.759], [-2.884, 3.593, 21.757], [0.717, 5.392, 21.759], [1.623, 3.586, 23.397], [0.725, 0.888, 23.391], [-0.186, 7.198, 23.392], [-1.085, 4.499, 23.388], [2.514, 6.292, 23.383]]}, "structure_relaxed_in_r2scan": {"lattice_angstrom": [[4.5, 4.501, 0.0], [-4.5, 4.501, 0.0], [2.1, 1.426, 40.018]], "species": ["Pd", "Pd", "Pd", "Pd", "Pd", "Cu", "Cu", "Cu", "Cu", "Cu", "Pd", "Pd", "Pd", "Pd", "Pd", "Te", "Cu", "Cu", "Cd", "Cd", "Se", "Se", "Cd", "Cd", "Te", "Te", "Cd", "Cd", "Se", "Se", "Cd", "Cd", "Te", "Te", "Cd", "Cd", "Se", "Se", "Cd", "Cd", "Te", "Te", "Cd", "Cd", "Se", "Se", "Cd", "Cd", "Pd", "Te", "Cu", "Pd", "Pd", "Pd", "Pd", "Pd", "Cu", "Cu", "Cu", "Cu", "Cu", "Pd", "Pd", "Pd", "Pd", "Pd", "Cu", "Cu", "Cu", "Cu", "Cu", "Pd", "Pd", "Pd", "Pd", "Pd", "Cu", "Cu", "Cu", "Cu", "Cu"], "cartesian_positions_angstrom": [[2.213, 5.758, -15.038], [-1.382, 3.98, -15.024], [-0.478, 6.676, -15.004], [1.308, 3.065, -15.001], [-4.08, 4.865, -14.978], [-0.528, 2.187, -13.422], [3.079, 3.965, -13.381], [1.341, 7.53, -13.389], [-2.242, 5.774, -13.378], [0.424, 4.887, -13.374], [-4.086, 4.847, -11.849], [1.319, 3.077, -11.738], [-1.371, 3.979, -11.708], [-0.493, 6.673, -11.69], [2.179, 5.774, -11.659], [-0.361, 2.007, -10.01], [3.063, 3.863, -9.957], [-2.238, 5.848, -9.97], [1.179, 7.758, -9.79], [0.329, 4.943, -9.636], [2.236, 4.457, -7.771], [-1.982, 4.567, -7.807], [-2.25, 6.751, -6.324], [2.25, 6.751, -6.324], [0.0, 6.751, -4.631], [0.0, 2.25, -4.631], [0.0, 0.0, -2.94], [0.0, 4.501, -2.94], [2.25, 4.501, -1.47], [-2.25, 4.501, -1.47], [-2.25, 6.751, 0.0], [2.25, 6.751, 0.0], [0.0, 6.751, 1.693], [0.0, 2.25, 1.693], [0.0, 0.0, 3.384], [0.0, 4.501, 3.384], [2.25, 4.501, 4.854], [-2.25, 4.501, 4.854], [-2.25, 6.751, 6.324], [2.25, 6.751, 6.324], [-0.01, 6.782, 7.992], [0.01, 2.226, 8.042], [-0.062, 4.541, 9.661], [0.01, 8.967, 9.763], [2.188, 4.669, 11.069], [-2.199, 4.221, 11.24], [-1.893, 1.892, 13.103], [0.908, 0.988, 13.244], [1.544, 3.59, 13.22], [-0.426, 7.098, 13.45], [-0.985, 4.444, 13.429], [3.443, 4.549, 15.139], [-2.862, 3.576, 15.157], [-0.181, 2.709, 15.192], [0.721, 5.411, 15.184], [-2.003, 6.287, 15.339], [2.527, 6.284, 16.848], [1.615, 3.646, 16.848], [-1.072, 4.453, 16.853], [0.68, 0.868, 16.864], [-0.154, 7.238, 16.884], [-1.985, 6.295, 18.449], [-0.174, 2.689, 18.481], [0.712, 5.403, 18.483], [3.409, 4.496, 18.514], [-2.872, 3.594, 18.496], [1.61, 3.586, 20.119], [0.73, 0.901, 20.116], [-0.189, 7.186, 20.116], [-1.08, 4.5, 20.113], [2.517, 6.303, 20.122], [-0.181, 2.696, 21.755], [3.417, 4.496, 21.74], [-1.98, 6.298, 21.75], [-2.885, 3.594, 21.744], [0.716, 5.391, 21.753], [1.628, 3.589, 23.381], [0.723, 0.884, 23.376], [-0.188, 7.204, 23.381], [-1.091, 4.503, 23.38], [2.513, 6.292, 23.374]]}}, {"contact_face": "(100)", "contact_strains_percent": [0.7, 0.7], "area_angstrom2": 81.0, "formula": "Cd33Cu36Pd45Se16Te20", "electron_barrier_eV": 0.14, "hole_barrier_eV": 0.96, "interface_energy_J_per_m2": 0.55, "rough_electron_barriers_at_the_semiconductors_upper_and_lower_faces_from_the_field_in_its_middle_eV": [0.2, 0.08], "depth_of_the_deepest_atom_whose_bonding_differs_from_the_bulks_angstrom": 4.9, "k_mesh": [4, 4, 1], "largest_force_eV_per_angstrom": 0.118, "relaxation_settled": true, "thickest_mixed_layer_angstrom": 1.4, "contact_atoms": 81, "contact_atoms_over_3.6_angstrom_from_the_semiconductors": 47, "structure_from_the_learned_potential": {"lattice_angstrom": [[9.0, 0.0, 0.0], [0.0, 9.002, 0.0], [2.063, 0.911, 39.767]], "species": ["Pd", "Pd", "Pd", "Pd", "Pd", "Pd", "Pd", "Pd", "Pd", "Cu", "Cu", "Cu", "Cu", "Cu", "Cu", "Cu", "Cu", "Cu", "Pd", "Pd", "Pd", "Pd", "Pd", "Pd", "Te", "Pd", "Te", "Te", "Te", "Pd", "Cd", "Cd", "Cd", "Cd", "Se", "Se", "Se", "Se", "Cd", "Cd", "Cd", "Cd", "Te", "Te", "Te", "Te", "Cd", "Cd", "Cd", "Cd", "Se", "Se", "Se", "Se", "Cd", "Cd", "Cd", "Cd", "Te", "Te", "Te", "Te", "Cd", "Cd", "Cd", "Cd", "Se", "Se", "Se", "Se", "Cd", "Cd", "Cd", "Cd", "Te", "Te", "Te", "Te", "Cd", "Cd", "Cd", "Cd", "Se", "Se", "Se", "Se", "Cd", "Cd", "Te", "Te", "Pd", "Cd", "Cd", "Cd", "Te", "Te", "Pd", "Pd", "Pd", "Pd", "Pd", "Pd", "Pd", "Pd", "Pd", "Cu", "Cu", "Cu", "Cu", "Cu", "Cu", "Cu", "Cu", "Cu", "Pd", "Pd", "Pd", "Pd", "Pd", "Pd", "Pd", "Pd", "Pd", "Cu", "Cu", "Cu", "Cu", "Cu", "Cu", "Cu", "Cu", "Cu", "Pd", "Pd", "Pd", "Pd", "Pd", "Pd", "Pd", "Pd", "Pd", "Cu", "Cu", "Cu", "Cu", "Cu", "Cu", "Cu", "Cu", "Cu"], "cartesian_positions_angstrom": [[2.241, 0.007, -15.18], [2.244, 2.901, -15.151], [2.24, 6.101, -15.135], [8.27, 3.024, -14.934], [5.225, 3.027, -14.933], [5.218, 5.978, -14.928], [8.28, 5.976, -14.93], [5.323, 9.006, -14.901], [8.174, 9.01, -14.904], [0.972, 4.49, -13.629], [3.522, 4.497, -13.637], [0.85, 1.394, -13.553], [3.643, 1.392, -13.558], [3.633, 7.625, -13.552], [0.854, 7.626, -13.546], [6.746, 1.634, -13.407], [6.75, 7.37, -13.408], [6.749, 4.509, -13.32], [4.877, 3.064, -12.018], [8.636, 5.942, -12.013], [8.614, 3.058, -12.009], [4.858, 5.95, -12.016], [8.295, 0.009, -11.944], [5.196, 0.006, -11.947], [2.247, 2.632, -11.609], [2.245, 0.034, -11.594], [2.246, 6.448, -11.56], [6.749, 7.178, -10.646], [6.742, 1.835, -10.625], [6.74, 4.51, -10.461], [0.248, 4.509, -9.583], [4.234, 4.511, -9.588], [4.338, 8.996, -9.406], [0.15, 0.003, -9.404], [6.742, 8.999, -7.74], [6.744, 4.503, -7.836], [2.243, -0.0, -7.798], [2.244, 4.501, -7.869], [6.75, 6.751, -6.324], [6.75, 2.25, -6.324], [2.25, 6.751, -6.324], [2.25, 2.25, -6.324], [0.0, 6.751, -4.631], [0.0, 2.25, -4.631], [4.5, 6.751, -4.631], [4.5, 2.25, -4.631], [0.0, 0.0, -2.94], [0.0, 4.501, -2.94], [4.5, 0.0, -2.94], [4.5, 4.501, -2.94], [6.75, 9.002, -1.47], [6.75, 4.501, -1.47], [2.25, 0.0, -1.47], [2.25, 4.501, -1.47], [6.75, 6.751, 0.0], [6.75, 2.25, 0.0], [2.25, 6.751, 0.0], [2.25, 2.25, 0.0], [0.0, 6.751, 1.693], [0.0, 2.25, 1.693], [4.5, 6.751, 1.693], [4.5, 2.25, 1.693], [0.0, 0.0, 3.384], [0.0, 4.501, 3.384], [4.5, 0.0, 3.384], [4.5, 4.501, 3.384], [6.75, 9.002, 4.854], [6.75, 4.501, 4.854], [2.25, 0.0, 4.854], [2.25, 4.501, 4.854], [6.75, 6.751, 6.324], [6.75, 2.25, 6.324], [2.25, 6.751, 6.324], [2.25, 2.25, 6.324], [0.001, 6.766, 7.977], [0.011, 2.154, 8.089], [4.494, 6.795, 7.986], [4.491, 2.242, 8.043], [0.02, 4.512, 9.626], [4.55, 4.542, 9.66], [4.45, 8.988, 9.749], [8.901, 8.865, 9.826], [6.807, 4.745, 11.03], [2.308, 4.78, 11.191], [2.203, 8.852, 11.264], [6.643, 8.876, 11.346], [1.968, 2.34, 11.973], [6.705, 2.401, 12.01], [4.31, 2.266, 13.676], [8.883, 6.209, 13.716], [8.809, 8.746, 13.947], [2.693, 5.276, 13.933], [2.635, 8.504, 13.995], [5.976, 8.571, 14.051], [8.87, 2.404, 14.13], [5.821, 5.351, 14.297], [4.259, 6.954, 15.665], [4.239, 3.851, 15.781], [7.366, 6.894, 15.818], [1.311, 6.886, 15.832], [7.341, 3.891, 15.917], [1.287, 3.904, 15.912], [4.284, 0.872, 15.866], [1.311, 0.97, 15.979], [7.34, 0.986, 15.992], [5.72, 5.429, 17.315], [5.796, 8.374, 17.32], [2.867, 5.429, 17.325], [2.816, 8.374, 17.35], [8.822, 8.37, 17.4], [5.751, 2.427, 17.4], [2.837, 2.424, 17.422], [8.826, 5.42, 17.437], [8.822, 2.478, 17.533], [4.309, 0.866, 18.846], [4.31, 6.931, 18.861], [4.304, 3.938, 18.881], [7.242, 6.894, 18.822], [7.277, 0.883, 18.839], [1.375, 6.899, 18.846], [7.218, 3.972, 18.852], [1.336, 0.881, 18.863], [1.397, 3.971, 18.875], [5.818, 2.391, 20.336], [5.828, 8.41, 20.369], [5.761, 5.446, 20.398], [2.806, 2.388, 20.348], [2.797, 8.413, 20.38], [2.863, 5.446, 20.408], [8.798, 2.464, 20.233], [8.797, 8.354, 20.259], [8.8, 5.429, 20.267], [4.316, 0.913, 21.815], [4.314, 6.976, 21.862], [4.315, 3.857, 21.83], [1.206, 0.917, 21.769], [1.262, 6.896, 21.812], [1.27, 3.933, 21.786], [7.401, 0.916, 21.772], [7.348, 6.894, 21.818], [7.34, 3.934, 21.79], [5.949, 2.374, 23.257], [5.948, 8.462, 23.269], [5.824, 5.41, 23.276], [2.67, 2.376, 23.246], [2.668, 8.463, 23.258], [2.791, 5.408, 23.267], [8.807, 2.463, 23.339], [8.81, 8.375, 23.354], [8.81, 5.407, 23.356]]}, "structure_relaxed_in_r2scan": {"lattice_angstrom": [[9.0, 0.0, 0.0], [0.0, 9.002, 0.0], [2.061, 0.924, 39.71]], "species": ["Pd", "Pd", "Pd", "Pd", "Pd", "Pd", "Pd", "Pd", "Pd", "Cu", "Cu", "Cu", "Cu", "Cu", "Cu", "Cu", "Cu", "Cu", "Pd", "Pd", "Pd", "Pd", "Pd", "Pd", "Te", "Pd", "Te", "Te", "Te", "Pd", "Cd", "Cd", "Cd", "Cd", "Se", "Se", "Se", "Se", "Cd", "Cd", "Cd", "Cd", "Te", "Te", "Te", "Te", "Cd", "Cd", "Cd", "Cd", "Se", "Se", "Se", "Se", "Cd", "Cd", "Cd", "Cd", "Te", "Te", "Te", "Te", "Cd", "Cd", "Cd", "Cd", "Se", "Se", "Se", "Se", "Cd", "Cd", "Cd", "Cd", "Te", "Te", "Te", "Te", "Cd", "Cd", "Cd", "Cd", "Se", "Se", "Se", "Se", "Cd", "Cd", "Te", "Te", "Pd", "Cd", "Cd", "Cd", "Te", "Te", "Pd", "Pd", "Pd", "Pd", "Pd", "Pd", "Pd", "Pd", "Pd", "Cu", "Cu", "Cu", "Cu", "Cu", "Cu", "Cu", "Cu", "Cu", "Pd", "Pd", "Pd", "Pd", "Pd", "Pd", "Pd", "Pd", "Pd", "Cu", "Cu", "Cu", "Cu", "Cu", "Cu", "Cu", "Cu", "Cu", "Pd", "Pd", "Pd", "Pd", "Pd", "Pd", "Pd", "Pd", "Pd", "Cu", "Cu", "Cu", "Cu", "Cu", "Cu", "Cu", "Cu", "Cu"], "cartesian_positions_angstrom": [[2.246, 0.006, -15.133], [2.239, 2.897, -15.068], [2.242, 6.106, -15.061], [8.269, 3.036, -14.915], [5.212, 3.038, -14.914], [5.21, 5.964, -14.909], [8.272, 5.969, -14.911], [5.317, 9.009, -14.938], [8.164, 9.004, -14.938], [0.948, 4.499, -13.592], [3.528, 4.496, -13.586], [0.787, 1.375, -13.566], [3.696, 1.379, -13.562], [3.695, 7.635, -13.559], [0.791, 7.638, -13.562], [6.742, 1.605, -13.459], [6.74, 7.403, -13.459], [6.742, 4.508, -13.314], [4.918, 3.048, -12.021], [8.576, 5.953, -12.023], [8.564, 3.048, -12.024], [4.908, 5.951, -12.021], [8.263, 0.008, -11.959], [5.222, 0.01, -11.957], [2.237, 2.661, -11.775], [2.242, 0.036, -11.696], [2.24, 6.42, -11.74], [6.743, 7.184, -10.645], [6.742, 1.833, -10.632], [6.742, 4.51, -10.358], [0.272, 4.5, -9.648], [4.215, 4.501, -9.646], [4.277, 9.012, -9.468], [0.209, 0.005, -9.466], [6.749, 9.001, -7.725], [6.758, 4.501, -7.75], [2.246, 0.001, -7.778], [2.245, 4.502, -7.903], [6.75, 6.751, -6.324], [6.75, 2.25, -6.324], [2.25, 6.751, -6.324], [2.25, 2.25, -6.324], [0.0, 6.751, -4.631], [0.0, 2.25, -4.631], [4.5, 6.751, -4.631], [4.5, 2.25, -4.631], [0.0, 0.0, -2.94], [0.0, 4.501, -2.94], [4.5, 0.0, -2.94], [4.5, 4.501, -2.94], [6.75, 9.002, -1.47], [6.75, 4.501, -1.47], [2.25, 0.0, -1.47], [2.25, 4.501, -1.47], [6.75, 6.751, 0.0], [6.75, 2.25, 0.0], [2.25, 6.751, 0.0], [2.25, 2.25, 0.0], [0.0, 6.751, 1.693], [0.0, 2.25, 1.693], [4.5, 6.751, 1.693], [4.5, 2.25, 1.693], [0.0, 0.0, 3.384], [0.0, 4.501, 3.384], [4.5, 0.0, 3.384], [4.5, 4.501, 3.384], [6.75, 9.002, 4.854], [6.75, 4.501, 4.854], [2.25, 0.0, 4.854], [2.25, 4.501, 4.854], [6.75, 6.751, 6.324], [6.75, 2.25, 6.324], [2.25, 6.751, 6.324], [2.25, 2.25, 6.324], [0.006, 6.765, 7.97], [0.014, 2.165, 8.075], [4.495, 6.778, 7.985], [4.493, 2.22, 8.047], [0.04, 4.515, 9.634], [4.571, 4.525, 9.673], [4.462, 8.96, 9.767], [8.916, 8.881, 9.809], [6.829, 4.744, 11.02], [2.32, 4.786, 11.177], [2.199, 8.839, 11.253], [6.676, 8.858, 11.33], [1.999, 2.34, 11.979], [6.711, 2.396, 11.993], [4.331, 2.262, 13.694], [8.895, 5.822, 14.073], [8.824, 8.508, 14.044], [2.765, 5.338, 13.914], [2.638, 8.539, 14.031], [5.983, 8.596, 14.074], [8.864, 2.195, 14.115], [5.723, 5.426, 14.258], [4.26, 6.986, 15.754], [4.258, 3.878, 15.801], [7.262, 6.91, 15.88], [1.371, 6.935, 15.897], [7.35, 3.952, 15.787], [1.24, 3.942, 15.792], [4.292, 0.89, 15.896], [1.302, 0.951, 15.993], [7.335, 0.983, 15.989], [5.728, 5.4, 17.374], [5.795, 8.426, 17.382], [2.835, 5.392, 17.34], [2.824, 8.426, 17.404], [8.79, 8.382, 17.4], [5.798, 2.466, 17.375], [2.79, 2.468, 17.383], [8.82, 5.424, 17.419], [8.809, 2.505, 17.47], [4.303, 0.94, 18.843], [4.295, 6.93, 18.843], [4.29, 3.913, 18.869], [7.255, 6.897, 18.833], [7.294, 0.931, 18.849], [1.349, 6.911, 18.842], [7.256, 3.962, 18.848], [1.304, 0.921, 18.851], [1.351, 3.962, 18.867], [5.822, 2.421, 20.337], [5.817, 8.432, 20.323], [5.761, 5.43, 20.35], [2.781, 2.409, 20.348], [2.79, 8.438, 20.334], [2.841, 5.439, 20.361], [8.798, 2.468, 20.28], [8.793, 8.38, 20.272], [8.802, 5.438, 20.278], [4.309, 0.924, 21.779], [4.307, 6.973, 21.813], [4.301, 3.885, 21.809], [1.219, 0.917, 21.773], [1.28, 6.906, 21.791], [1.282, 3.957, 21.786], [7.374, 0.921, 21.773], [7.32, 6.901, 21.79], [7.322, 3.96, 21.784], [5.905, 2.407, 23.223], [5.904, 8.448, 23.235], [5.787, 5.426, 23.255], [2.7, 2.399, 23.221], [2.706, 8.451, 23.23], [2.816, 5.429, 23.255], [8.801, 2.492, 23.292], [8.797, 8.363, 23.302], [8.801, 5.426, 23.316]]}}, {"contact_face": "(100)", "contact_strains_percent": [6.8, 6.8], "area_angstrom2": 40.5, "formula": "Cd16Cu21Pd24Se8Te10", "electron_barrier_eV": -0.02, "hole_barrier_eV": 1.11, "interface_energy_J_per_m2": 0.31, "rough_electron_barriers_at_the_semiconductors_upper_and_lower_faces_from_the_field_in_its_middle_eV": [0.14, -0.17], "k_mesh": [4, 4, 1], "largest_force_eV_per_angstrom": 0.048, "relaxation_settled": true, "thickest_mixed_layer_angstrom": 2.6, "contact_atoms": 45, "contact_atoms_over_3.6_angstrom_from_the_semiconductors": 30, "structure_from_the_learned_potential": {"lattice_angstrom": [[4.5, 4.501, 0.0], [-4.5, 4.501, 0.0], [2.009, -2.262, 41.482]], "species": ["Pd", "Pd", "Pd", "Pd", "Cu", "Cu", "Cu", "Cu", "Pd", "Pd", "Pd", "Pd", "Te", "Te", "Cd", "Cd", "Se", "Se", "Cd", "Cd", "Te", "Te", "Cd", "Cd", "Se", "Se", "Cd", "Cd", "Te", "Te", "Cd", "Cd", "Se", "Se", "Cd", "Cd", "Te", "Te", "Cd", "Cd", "Se", "Se", "Cu", "Cd", "Cd", "Te", "Te", "Pd", "Pd", "Pd", "Pd", "Cu", "Cu", "Cu", "Cu", "Pd", "Pd", "Pd", "Pd", "Cu", "Cu", "Cu", "Cu", "Pd", "Pd", "Pd", "Pd", "Cu", "Cu", "Cu", "Cu", "Pd", "Pd", "Pd", "Pd", "Cu", "Cu", "Cu", "Cu"], "cartesian_positions_angstrom": [[-1.749, 6.744, -15.089], [-1.749, 2.244, -15.089], [0.043, 4.495, -15.065], [-4.456, 4.495, -15.065], [0.512, 6.748, -13.772], [0.512, 2.247, -13.773], [2.29, 4.494, -13.75], [-2.211, 4.494, -13.749], [-1.752, 6.745, -12.346], [-1.752, 2.244, -12.346], [0.06, 4.495, -12.274], [-4.441, 4.494, -12.274], [0.546, 6.747, -10.934], [0.546, 2.246, -10.934], [4.375, 4.496, -9.266], [-0.125, 4.496, -9.265], [2.186, 4.5, -7.824], [-2.314, 4.5, -7.824], [-2.25, 6.751, -6.324], [2.25, 6.751, -6.324], [0.0, 6.751, -4.631], [0.0, 2.25, -4.631], [0.0, 0.0, -2.94], [0.0, 4.501, -2.94], [2.25, 4.501, -1.47], [-2.25, 4.501, -1.47], [-2.25, 6.751, 0.0], [2.25, 6.751, 0.0], [0.0, 6.751, 1.693], [0.0, 2.25, 1.693], [0.0, 0.0, 3.384], [0.0, 4.501, 3.384], [2.25, 4.501, 4.854], [-2.25, 4.501, 4.854], [-2.25, 6.751, 6.324], [2.25, 6.751, 6.324], [-0.002, 6.753, 8.023], [-0.0, 2.252, 8.022], [4.482, 4.505, 9.728], [-0.017, 4.502, 9.728], [2.237, 4.452, 11.202], [-2.263, 4.497, 11.201], [2.216, 6.724, 11.236], [2.312, 4.483, 13.832], [-2.189, 4.498, 13.832], [-0.019, 6.737, 13.936], [-0.022, 2.237, 13.956], [0.098, 8.979, 15.468], [0.097, 4.49, 15.467], [2.191, 6.74, 15.474], [-2.3, 6.741, 15.481], [-0.144, 2.232, 16.945], [-0.142, 6.732, 16.953], [2.446, 4.495, 16.974], [-2.055, 4.494, 16.973], [0.218, 8.984, 18.27], [0.217, 4.481, 18.269], [2.08, 2.241, 18.272], [2.083, 6.742, 18.273], [2.507, 4.493, 19.64], [-0.206, 6.732, 19.638], [-0.206, 2.232, 19.639], [-1.993, 4.493, 19.64], [-2.446, 6.738, 20.991], [0.249, 4.483, 20.988], [0.249, 8.984, 20.988], [2.053, 6.738, 20.992], [2.527, 4.488, 22.34], [-0.223, 6.734, 22.341], [-0.223, 2.233, 22.341], [-1.973, 4.488, 22.34], [-2.453, 6.735, 23.698], [0.26, 4.483, 23.69], [0.26, 8.984, 23.69], [2.047, 6.735, 23.698], [2.534, 4.486, 25.04], [-0.224, 6.734, 25.047], [-0.224, 2.233, 25.046], [-1.966, 4.486, 25.04]]}, "structure_relaxed_in_r2scan": {"lattice_angstrom": [[4.5, 4.501, 0.0], [-4.5, 4.501, 0.0], [1.98, -2.259, 41.443]], "species": ["Pd", "Pd", "Pd", "Pd", "Cu", "Cu", "Cu", "Cu", "Pd", "Pd", "Pd", "Pd", "Te", "Te", "Cd", "Cd", "Se", "Se", "Cd", "Cd", "Te", "Te", "Cd", "Cd", "Se", "Se", "Cd", "Cd", "Te", "Te", "Cd", "Cd", "Se", "Se", "Cd", "Cd", "Te", "Te", "Cd", "Cd", "Se", "Se", "Cu", "Cd", "Cd", "Te", "Te", "Pd", "Pd", "Pd", "Pd", "Cu", "Cu", "Cu", "Cu", "Pd", "Pd", "Pd", "Pd", "Cu", "Cu", "Cu", "Cu", "Pd", "Pd", "Pd", "Pd", "Cu", "Cu", "Cu", "Cu", "Pd", "Pd", "Pd", "Pd", "Cu", "Cu", "Cu", "Cu"], "cartesian_positions_angstrom": [[-1.745, 6.743, -15.056], [-1.745, 2.242, -15.056], [0.098, 4.494, -15.02], [-4.401, 4.494, -15.02], [0.53, 6.744, -13.773], [0.53, 2.244, -13.773], [2.335, 4.493, -13.712], [-2.165, 4.493, -13.711], [-1.7, 6.744, -12.32], [-1.7, 2.243, -12.32], [0.112, 4.494, -12.222], [-4.388, 4.494, -12.222], [0.612, 6.744, -10.913], [0.612, 2.244, -10.913], [4.255, 4.494, -9.298], [-0.245, 4.494, -9.298], [2.102, 4.5, -7.802], [-2.398, 4.5, -7.803], [-2.25, 6.751, -6.324], [2.25, 6.751, -6.324], [0.0, 6.751, -4.631], [0.0, 2.25, -4.631], [0.0, 0.0, -2.94], [0.0, 4.501, -2.94], [2.25, 4.501, -1.47], [-2.25, 4.501, -1.47], [-2.25, 6.751, 0.0], [2.25, 6.751, 0.0], [0.0, 6.751, 1.693], [0.0, 2.25, 1.693], [0.0, 0.0, 3.384], [0.0, 4.501, 3.384], [2.25, 4.501, 4.854], [-2.25, 4.501, 4.854], [-2.25, 6.751, 6.324], [2.25, 6.751, 6.324], [-0.005, 6.752, 8.02], [0.003, 2.251, 8.019], [4.484, 4.505, 9.74], [-0.016, 4.502, 9.74], [2.237, 4.451, 11.189], [-2.263, 4.498, 11.189], [2.219, 6.724, 11.327], [2.3, 4.474, 13.856], [-2.2, 4.505, 13.856], [-0.001, 6.738, 13.895], [-0.016, 2.237, 13.932], [0.068, 8.976, 15.457], [0.068, 4.498, 15.457], [2.205, 6.739, 15.468], [-2.279, 6.739, 15.477], [-0.098, 2.235, 16.95], [-0.096, 6.736, 16.965], [2.401, 4.491, 16.944], [-2.1, 4.489, 16.944], [0.168, 8.989, 18.246], [0.168, 4.482, 18.246], [2.136, 2.239, 18.256], [2.142, 6.74, 18.255], [2.452, 4.489, 19.637], [-0.148, 6.735, 19.625], [-0.149, 2.234, 19.626], [-2.048, 4.489, 19.637], [-2.385, 6.738, 20.988], [0.2, 4.485, 20.979], [0.199, 8.986, 20.979], [2.115, 6.738, 20.988], [2.472, 4.487, 22.331], [-0.168, 6.735, 22.337], [-0.168, 2.234, 22.337], [-2.029, 4.487, 22.331], [-2.404, 6.736, 23.695], [0.2, 4.484, 23.681], [0.2, 8.985, 23.681], [2.096, 6.736, 23.696], [2.496, 4.486, 25.042], [-0.178, 6.734, 25.043], [-0.177, 2.234, 25.043], [-2.004, 4.486, 25.042]]}}], "notes_on_the_results": {"notes": ["in cell 3 the two interfaces together are rich in the semiconductor's anions, as the search could choose among a face's endings and add atoms; a real contact with fewer to draw on could have another barrier", "at electron barriers under 0.14 eV the Fermi level is inside r²SCAN's own conduction band, whose electrons may hold the barrier up", "in 1 of its 3 cells the two crystals have mixed, so the interface isn't abrupt: the barrier there is that of the mixed layer found, and not of the contact's own crystal and face, and the interface energy includes the heat of that reaction, as far as this thin cell and short search let it go", "the search could add or remove atoms at the chemical potentials given, as if from a reservoir, and the interface energy includes what that gained; had the two crystals been their only source, with pure elements left over or the alloy's proportions shifted, the same cells would give 0.67 J/m², or less if those elements reacted in turn", "along (001) this ordered alloy is a stack of pure planes, and the search tried only three of each face's four endings, so which parent compound's layer meets the contact, and a surplus of up to a plane, may come from that limit or from only a slight preference"]}, "run_times": ["structure search with the learned potential PET-MAD, 4 runs (79 to 150 atoms): 394 to 957 s each on 16 vCPUs (AMD EPYC).", "r²SCAN relaxation in our DFT code, 3 runs (79 to 150 atoms): 102 to 489 s each on 16 vCPUs (AMD EPYC).", "r²SCAN single point in our DFT code (81 atoms): 491 s on 16 vCPUs (AMD EPYC).", "r²SCAN single point in our DFT code (150 atoms): 302 s on 60 vCPUs (Intel Xeon).", "r²SCAN single point in our DFT code (79 atoms): 121 s on 16 vCPUs (Intel Xeon)."]}